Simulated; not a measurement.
{"formula": "AgSn2SbSe4", "space_group": "P2/m", "property": "Bader charges", "method": {"name": "r²SCAN+rVV10, with Bader's analysis of the density", "program": "our DFT code", "known_error": "In our tests on over 100 crystals, our DFT code's and VASP's mean charges of an element differed by 0.01 e in the median, and by about 0.3 e at most, in perchlorates, where our DFT code's match a calculation with all the electrons."}, "notes": ["A Bader charge is not an oxidation state: in a salt it's usually smaller, and in an alloy it also counts how the atoms share the space.", "Our own script averages the atoms' charges, and gives any maximum of the density on a bond between two like atoms of a non-metal or metalloid to those atoms.", "Electrons between the atoms, as in an electride, count as an atom's unless the density has a maximum there.", "The values leave out spin–orbit coupling.", "The remaining notes are on the crystal's structure and ground state.", "r²SCAN+rVV10 puts Cu's and Ag's filled d levels too high, so such a compound's gap is typically 0.6 to 1.1 eV too narrow, and can close."], "structure": {"cell": {"a": 7.079, "b": 4.188, "c": 7.126, "beta": 109.4}, "sites": [["Ag", "1a", 0, 0, 0], ["Sn", "1e", 0.5, 0.5, 0], ["Sn", "1g", 0.5, 0, 0.5], ["Sb", "1f", 0, 0.5, 0.5], ["Se", "2m", 0.2392, 0, 0.7535], ["Se", "2n", 0.2393, 0.5, 0.2441]], "relaxed_in": "r²SCAN+rVV10", "starting_structure": "a calculated one from the Alexandria database"}, "values": {"mean_charges_e": {"Ag": 0.38, "Sn": 0.92, "Sb": 0.9, "Se": -0.78}, "mean_basin_volumes_Å3": {"Ag": 19.7, "Sn": 22.7, "Sb": 23.1, "Se": 27.7}}, "ground_state": {"method": "r²SCAN+rVV10", "program": "our DFT code", "energy_above_hull_meV_per_atom": 51, "magnetic_order": "none"}, "run_times": {"this_property": ["Our DFT code, r²SCAN+rVV10 single point with Bader charges (8 atoms, 420 k-points): 16 s on 16 vCPUs (AMD EPYC)."]}}